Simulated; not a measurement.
{"formula": "Nb6PtAg", "space_group": "Pm-3", "property": "electric field gradients and quadrupole couplings", "method": {"name": "r²SCAN", "program": "dft", "known_error": "In our tests on 74 crystals, 83 quadrupole couplings of various elements lay typically 10% from the measured ones, and within 25% four times in five, though small ones can be far off."}, "notes": ["The gradients are for atoms at rest. Vzz is the tensor's principal value of largest size. A coupling is the size of eQVzz/h, for the isotope's tabulated quadrupole moment Q (Stone, IAEA, INDC(NDS)-0833, 2021).", "Spin–orbit coupling is left out, which can move the gradients at and beside Pt. In our tests it moved some heavy elements' by next to nothing, and Bi's in Bi₂Se₃ by over half."], "structure": {"cell": {"a": 5.196}, "sites": [["Nb", "6f", 0.2452, 0, 0.5], ["Pt", "1a", 0, 0, 0], ["Ag", "1b", 0.5, 0.5, 0.5]], "relaxed_in": "r²SCAN", "starting_structure": "a guess, made by putting other elements into another crystal's structure, and relaxing or resizing it with learned potentials"}, "values": {"sites": {"Nb": {"Vzz_1e21_V_per_m2": 8.25, "asymmetry": 0.45, "Vzz_axis": "along ⟨100⟩ (towards a neighbouring Nb)", "isotope": "93Nb", "quadrupole_coupling_size_MHz": 63.8, "highest_NQR_line_MHz": 10.5}, "Pt": {"Vzz_1e21_V_per_m2": 0.0}, "Ag": {"Vzz_1e21_V_per_m2": 0.0}}}, "ground_state": {"method": "r²SCAN", "program": "dft", "energy_above_hull_meV_per_atom": 108, "magnetic_order": "none"}, "notes_on_the_results": {"notes": ["By Löwdin's projections, Nb's d orbitals hold 4.36 electrons, and dxy + dx²−y² − (dxz + dyz)/2 − dz² is −0.32, with z along the axis of Vzz. These counts move charge from anions to cations, so they compare only between sites with like neighbours, and to about 0.03 electron. A positive imbalance makes Vzz more positive, but uneven p orbitals, which aren't counted, often outweigh it."]}, "run_times": {"this_property": ["r²SCAN single point with electric field gradients (8 atoms, 2,662 k-points): 12 s on 16 vCPUs (Intel Xeon).", "r²SCAN single point with electric field gradients (8 atoms, 1,372 k-points): 24 s on 4 vCPUs (Intel Xeon).", "r²SCAN single point (8 atoms, 686 k-points): 17 s on 4 vCPUs (Intel Xeon).", "Together these used 5.9 vCPU-minutes."]}}